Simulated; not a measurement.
{"material": "monolayer BiOCl on IrO₂(110)", "family": "contacts to monolayer semiconductors", "design": {"channel": "BiOCl", "contact": "IrO2", "face": null}, "system": "monolayer BiOCl on IrO₂(110)", "channel": "BiOCl", "contact": "IrO₂", "contact_structure": "rutile", "contact_face": "(110)", "method": "One unstrained sheet on a slab of the contact, relaxed in r²SCAN+rVV10 by our DFT code, with 0.1 eV of Gaussian smearing, from a structure that the learned potential PET-MAD had chosen and relaxed. The Fermi level and the electrostatic potential are from r²SCAN+rVV10 single points in our DFT code. The work of separation is from r²SCAN+rVV10 single points on the whole and its two parts, in our DFT code. The free sheet's HSE06 band edges, from our DFT code, with spin–orbit shifts from HSE06 runs with and without the coupling in our DFT code, are placed by the electrostatic potential at the sheet's innermost atoms. The values are the cells' weighted mean. The check against measurements used spin–orbit shifts from r²SCAN+rVV10 in VASP, and wasn't repeated with the shifts that are used here.", "check_against_measurements": {"summary": "Against published spectra of 18 monolayers on clean conductors (such as those of Bruix et al.), hole barriers were 0.20 eV off (root mean square, and 0.64 at worst), and the change from one channel to another 0.13 eV off, while three monolayer transistors' electron barriers (Xing et al. and Liu et al.) were 0.16 to 0.63 eV under the calculated ones. The change from one contact to another is much less sure: in those spectra it was 0.23 eV off, no better than predicting no change (0.20), and in devices, mostly of thicker flakes that were calculated as one sheet, it was 0.34 eV off against 0.42, a gain that rests on one laboratory's series, with only 5 of 14 large calculated changes measured at half their size or more. One more measured contact gave no result, as its relaxation didn't settle. A later comparison, with one spectrum each of MoSSe, WSSe, PtTe₂, phosphorene, arsenene and PbI₂ (such as that of Sakano et al.), was worse: their hole barriers were 0.38 eV off (0.73 for phosphorene), and a change of channel 0.41 eV, against 0.73 for predicting none. Beyond those, only the dichalcogenides of Mo and W, PtSe₂, InSe and GaSe were compared. The other properties, the metallic compounds and most of the other contacts weren't.", "properties": {"electron barrier": {"bar": "missed, with an error of 0.23 eV in a change of contact in spectra, against 0.20 for predicting no change, though it met the bar in devices and, over all the spectra, for a change of channel", "least_change_taken_as_resolved": "0.45 eV"}, "hole barrier": {"bar": "missed, with an error of 0.23 eV in a change of contact in spectra, against 0.20 for predicting no change, though it met the bar in devices and, over all the spectra, for a change of channel", "least_change_taken_as_resolved": "0.45 eV"}}, "failed": {"a barrier's change between two contacts, against spectra": "an error in a change of 0.23 eV, against a bar of 0.40 and 0.20 for predicting no change, though it beat that against devices"}}, "limits": "This is an ideal, clean and static contact to an undoped sheet, unlike a metal that is evaporated straight onto one. The free sheet's edges are moved rigidly, which leaves out the contact's screening of the gap and the mixing of their states. Barriers read from transistors can be far lower. Only pure Fe, Co and Ni have spin, and no charge density wave is looked for, though a contact's free top layer can relax into one. The sheet can shift one thin slab's work function by up to about 0.3 eV.", "caution": "Some of these results are doubtful; see the notes after them.", "definitions": "The electron barrier is the sheet's conduction edge less the Fermi level, and the hole barrier the Fermi level less its valence edge. The spacing is between the two facing planes of atoms. The work of separation parts the two without letting either relax.", "free_sheet": {"structure": "matlockite type", "lattice_A": [3.851, 3.851], "ionisation_energy_eV": 8.152, "electron_affinity_eV": 4.731}, "values": {"electron_barrier_eV": 0.189, "hole_barrier_eV": 3.233, "work_function_of_slab_underside_eV": 5.983, "vacuum_level_change_on_adding_sheet_eV": -1.037, "rigid_work_of_separation_J_per_m2": 0.838, "spacing_between_outer_planes_A": 1.722}, "cells": [{"contact_thickness": "9 planes", "contact_strains": [-0.0364, -0.0371], "area_A2": 74.17, "weight": 0.5, "values": {"electron_barrier_eV": 0.212, "hole_barrier_eV": 3.21, "work_function_of_slab_underside_eV": 6.002, "vacuum_level_change_on_adding_sheet_eV": -1.033, "rigid_work_of_separation_J_per_m2": 0.833, "spacing_between_outer_planes_A": 1.723}, "largest_force_eV_per_A": 0.014, "structure_from_learned_potential": {"cell_A": [[3.851, 7.703, 0.0], [-7.703, 3.851, 0.0], [0.0, 0.0, 30.151]], "symbols": ["Bi", "Cl", "Bi", "O", "O", "Cl", "Bi", "Cl", "Bi", "O", "O", "Cl", "Bi", "Cl", "Bi", "O", "O", "Cl", "Bi", "Cl", "Bi", "O", "O", "Cl", "Bi", "Cl", "Bi", "O", "O", "Cl", "O", "O", "O", "O", "O", "O", "O", "O", "O", "O", "O", "O", "Ir", "Ir", "Ir", "Ir", "Ir", "Ir", "Ir", "Ir", "O", "O", "O", "O", "O", "O", "O", "O", "O", "O", "O", "O", "O", "O", "O", "O", "Ir", "Ir", "Ir", "Ir", "Ir", "Ir", "Ir", "Ir", "O", "O", "O", "O", "O", "O", "O", "O", "O", "O", "O", "O", "O", "O", "O", "O", "Ir", "Ir", "Ir", "Ir", "Ir", "Ir", "Ir", "Ir", "O", "O", "O", "O"], "positions_A": [[-6.232, 8.198, 21.722], [-4.342, 10.126, 23.147], [-4.306, 10.182, 19.193], [-6.273, 10.115, 20.427], [-4.332, 8.196, 20.384], [-6.039, 7.798, 17.132], [-6.277, 12.03, 21.777], [-4.317, 13.976, 23.14], [-4.373, 13.933, 19.248], [-6.257, 13.972, 20.554], [-4.355, 12.038, 20.526], [-6.244, 12.241, 17.956], [-2.386, 4.362, 21.777], [-0.479, 6.269, 23.151], [-0.482, 6.27, 19.238], [-2.388, 6.278, 20.428], [-0.45, 4.379, 20.463], [-2.42, 4.152, 17.966], [-2.432, 8.193, 21.722], [-0.491, 10.118, 23.139], [-0.445, 10.16, 19.25], [-2.443, 10.1, 20.491], [-0.508, 8.162, 20.463], [-2.622, 8.572, 17.131], [-2.406, 12.048, 21.77], [-0.468, 13.966, 23.147], [-0.509, 13.911, 19.192], [-2.369, 13.993, 20.491], [-0.457, 12.055, 20.528], [-2.407, 12.047, 18.152], [0.957, 6.696, 15.849], [-1.913, 5.808, 15.849], [-0.022, 0.003, 15.871], [-4.785, 4.79, 15.871], [-4.695, 9.294, 14.684], [0.088, 4.478, 14.65], [-1.805, 10.261, 14.688], [-2.775, 3.519, 14.723], [-2.039, 1.288, 14.728], [-1.051, 8.032, 14.655], [0.843, 2.249, 14.699], [-3.97, 7.068, 14.695], [1.911, 3.856, 14.707], [-0.964, 2.88, 14.62], [-2.872, 8.655, 14.708], [-3.848, 1.928, 14.619], [2.409, 7.21, 14.66], [-0.48, 6.257, 14.637], [-6.257, 4.33, 14.67], [-3.369, 5.303, 14.66], [0.963, 6.74, 13.372], [-1.926, 5.777, 13.372], [0.0, 0.0, 13.372], [-4.814, 4.814, 13.372], [-3.852, 1.926, 12.699], [-2.889, 8.666, 12.699], [-0.963, 2.889, 12.699], [1.926, 3.852, 12.699], [2.039, 8.326, 11.425], [-0.85, 7.363, 11.425], [-6.627, 5.438, 11.425], [-3.738, 6.4, 11.425], [-3.002, 4.191, 11.425], [-5.89, 3.228, 11.425], [-0.113, 5.154, 11.425], [2.775, 6.117, 11.425], [0.963, 6.74, 11.427], [-1.926, 5.777, 11.427], [0.0, 0.0, 11.427], [-4.814, 4.814, 11.427], [-2.407, 2.407, 11.427], [-1.444, 9.147, 11.427], [0.481, 3.37, 11.427], [-4.333, 8.184, 11.427], [-3.852, 1.926, 10.17], [-2.889, 8.666, 10.17], [-0.963, 2.889, 10.17], [1.926, 3.852, 10.17], [-4.814, 4.814, 9.482], [0.0, 0.0, 9.482], [-1.926, 5.777, 9.482], [0.963, 6.74, 9.482], [-2.775, 3.512, 8.114], [-1.812, 10.252, 8.114], [0.113, 4.475, 8.114], [-4.701, 9.289, 8.114], [-3.965, 7.08, 8.114], [0.85, 2.265, 8.114], [-1.076, 8.042, 8.114], [-2.039, 1.302, 8.114], [-3.852, 1.926, 8.198], [-2.889, 8.666, 8.198], [-0.963, 2.889, 8.198], [1.926, 3.852, 8.198], [-3.37, 5.296, 8.198], [-6.259, 4.333, 8.198], [-0.481, 6.259, 8.198], [2.407, 7.222, 8.198], [-4.814, 4.814, 7.0], [0.0, 0.0, 7.0], [-1.926, 5.777, 7.0], [0.963, 6.74, 7.0]]}, "structure_after_dft": {"cell_A": [[3.851, 7.703, 0.0], [-7.703, 3.851, 0.0], [0.0, 0.0, 30.151]], "symbols": ["Bi", "Cl", "Bi", "O", "O", "Cl", "Bi", "Cl", "Bi", "O", "O", "Cl", "Bi", "Cl", "Bi", "O", "O", "Cl", "Bi", "Cl", "Bi", "O", "O", "Cl", "Bi", "Cl", "Bi", "O", "O", "Cl", "O", "O", "O", "O", "O", "O", "O", "O", "O", "O", "O", "O", "Ir", "Ir", "Ir", "Ir", "Ir", "Ir", "Ir", "Ir", "O", "O", "O", "O", "O", "O", "O", "O", "O", "O", "O", "O", "O", "O", "O", "O", "Ir", "Ir", "Ir", "Ir", "Ir", "Ir", "Ir", "Ir", "O", "O", "O", "O", "O", "O", "O", "O", "O", "O", "O", "O", "O", "O", "O", "O", "Ir", "Ir", "Ir", "Ir", "Ir", "Ir", "Ir", "Ir", "O", "O", "O", "O"], "positions_A": [[-6.23, 8.198, 21.581], [-4.349, 10.124, 23.007], [-4.305, 10.179, 19.031], [-6.286, 10.109, 20.29], [-4.334, 8.193, 20.247], [-6.059, 7.859, 17.223], [-6.278, 12.019, 21.641], [-4.316, 13.975, 22.994], [-4.376, 13.934, 19.122], [-6.26, 13.97, 20.442], [-4.364, 12.038, 20.407], [-6.251, 12.269, 17.879], [-2.389, 4.366, 21.641], [-0.482, 6.267, 23.014], [-0.482, 6.267, 19.075], [-2.381, 6.277, 20.29], [-0.45, 4.376, 20.329], [-2.417, 4.117, 17.883], [-2.437, 8.188, 21.581], [-0.499, 10.114, 22.994], [-0.44, 10.154, 19.122], [-2.457, 10.093, 20.363], [-0.514, 8.158, 20.329], [-2.609, 8.517, 17.224], [-2.408, 12.044, 21.626], [-0.467, 13.964, 23.007], [-0.51, 13.909, 19.032], [-2.359, 13.995, 20.363], [-0.452, 12.049, 20.408], [-2.409, 12.045, 18.107], [0.958, 6.667, 15.928], [-1.921, 5.854, 15.928], [-0.03, -0.027, 15.953], [-4.784, 4.841, 15.952], [-4.698, 9.298, 14.727], [0.086, 4.481, 14.722], [-1.802, 10.265, 14.776], [-2.776, 3.528, 14.775], [-2.038, 1.288, 14.774], [-1.049, 8.038, 14.722], [0.839, 2.253, 14.777], [-3.969, 7.072, 14.727], [1.912, 3.858, 14.742], [-0.968, 2.884, 14.694], [-2.875, 8.66, 14.742], [-3.847, 1.931, 14.694], [2.403, 7.214, 14.72], [-0.482, 6.259, 14.702], [-6.259, 4.333, 14.743], [-3.367, 5.304, 14.72], [0.963, 6.74, 13.444], [-1.926, 5.777, 13.444], [0.0, 0.0, 13.444], [-4.814, 4.814, 13.444], [-3.852, 1.926, 12.763], [-2.889, 8.666, 12.763], [-0.963, 2.889, 12.763], [1.926, 3.852, 12.763], [2.039, 8.326, 11.478], [-0.85, 7.363, 11.478], [-6.627, 5.438, 11.478], [-3.738, 6.4, 11.478], [-3.002, 4.191, 11.478], [-5.89, 3.228, 11.478], [-0.113, 5.154, 11.478], [2.775, 6.117, 11.478], [0.963, 6.74, 11.48], [-1.926, 5.777, 11.48], [0.0, 0.0, 11.48], [-4.814, 4.814, 11.48], [-2.407, 2.407, 11.48], [-1.444, 9.147, 11.48], [0.481, 3.37, 11.48], [-4.333, 8.184, 11.48], [-3.852, 1.926, 10.195], [-2.889, 8.666, 10.195], [-0.963, 2.889, 10.195], [1.926, 3.852, 10.195], [-4.814, 4.814, 9.522], [0.0, 0.0, 9.522], [-1.926, 5.777, 9.522], [0.963, 6.74, 9.522], [-2.775, 3.512, 8.178], [-1.812, 10.252, 8.178], [0.113, 4.475, 8.178], [-4.701, 9.289, 8.178], [-3.965, 7.08, 8.178], [0.85, 2.265, 8.178], [-1.076, 8.042, 8.178], [-2.039, 1.302, 8.178], [-3.852, 1.926, 8.249], [-2.889, 8.666, 8.249], [-0.963, 2.889, 8.249], [1.926, 3.852, 8.249], [-3.37, 5.296, 8.249], [-6.259, 4.333, 8.249], [-0.481, 6.259, 8.249], [2.407, 7.222, 8.249], [-4.814, 4.814, 7.036], [0.0, 0.0, 7.036], [-1.926, 5.777, 7.036], [0.963, 6.74, 7.036]]}}, {"contact_thickness": "12 planes", "contact_strains": [-0.0364, -0.0371], "area_A2": 74.17, "weight": 0.5, "values": {"electron_barrier_eV": 0.166, "hole_barrier_eV": 3.255, "work_function_of_slab_underside_eV": 5.964, "vacuum_level_change_on_adding_sheet_eV": -1.041, "rigid_work_of_separation_J_per_m2": 0.844, "spacing_between_outer_planes_A": 1.72}, "largest_force_eV_per_A": 0.009, "structure_from_learned_potential": {"cell_A": [[3.851, 7.703, 0.0], [-7.703, 3.851, 0.0], [0.0, 0.0, 33.377]], "symbols": ["Bi", "Cl", "Bi", "O", "O", "Cl", "Bi", "Cl", "Bi", "O", "O", "Cl", "Bi", "Cl", "Bi", "O", "O", "Cl", "Bi", "Cl", "Bi", "O", "O", "Cl", "Bi", "Cl", "Bi", "O", "O", "Cl", "O", "O", "O", "O", "O", "O", "O", "O", "O", "O", "O", "O", "Ir", "Ir", "Ir", "Ir", "Ir", "Ir", "Ir", "Ir", "O", "O", "O", "O", "O", "O", "O", "O", "O", "O", "O", "O", "O", "O", "O", "O", "Ir", "Ir", "Ir", "Ir", "Ir", "Ir", "Ir", "Ir", "O", "O", "O", "O", "O", "O", "O", "O", "O", "O", "O", "O", "O", "O", "O", "O", "Ir", "Ir", "Ir", "Ir", "Ir", "Ir", "Ir", "Ir", "O", "O", "O", "O", "O", "O", "O", "O", "Ir", "Ir", "Ir", "Ir", "Ir", "Ir", "Ir", "Ir", "O", "O", "O", "O", "O", "O", "O", "O", "O", "O", "O", "O"], "positions_A": [[-3.348, 9.173, 24.948], [-1.459, 11.104, 26.373], [-1.423, 11.159, 22.418], [-3.39, 11.092, 23.653], [-1.448, 9.173, 23.61], [-3.155, 8.76, 20.35], [-3.393, 13.006, 25.003], [-1.434, 14.953, 26.365], [-1.489, 14.908, 22.474], [-3.374, 14.947, 23.78], [-1.472, 13.014, 23.751], [-3.361, 13.217, 21.178], [0.497, 5.337, 25.003], [2.404, 7.246, 26.377], [2.401, 7.246, 22.464], [0.495, 7.254, 23.656], [2.434, 5.355, 23.69], [0.461, 5.128, 21.196], [0.452, 9.17, 24.948], [2.391, 11.095, 26.366], [2.439, 11.136, 22.474], [0.44, 11.077, 23.716], [2.375, 9.138, 23.689], [0.26, 9.541, 20.352], [0.478, 13.024, 24.996], [2.415, 14.943, 26.372], [2.375, 14.887, 22.418], [0.514, 14.969, 23.716], [2.426, 13.03, 23.754], [0.476, 13.024, 21.378], [0.976, 6.769, 19.076], [-1.895, 5.748, 19.098], [-0.004, -0.047, 19.077], [-4.835, 4.812, 19.098], [-4.726, 9.292, 17.866], [0.115, 4.481, 17.942], [-1.807, 10.255, 17.901], [-2.767, 3.519, 17.903], [-2.013, 1.291, 17.882], [-1.082, 8.029, 17.921], [0.85, 2.25, 17.956], [-3.972, 7.062, 17.924], [1.925, 3.842, 17.839], [-0.958, 2.89, 17.838], [-2.903, 8.67, 17.926], [-3.835, 1.914, 17.926], [2.409, 7.219, 17.864], [-0.48, 6.265, 17.888], [-6.257, 4.32, 17.886], [-3.368, 5.291, 17.896], [0.963, 6.74, 16.602], [-1.926, 5.777, 16.602], [0.0, 0.0, 16.602], [-4.814, 4.814, 16.602], [-3.852, 1.926, 15.913], [-2.889, 8.666, 15.913], [-0.963, 2.889, 15.913], [1.926, 3.852, 15.913], [2.039, 8.326, 14.655], [-0.85, 7.363, 14.655], [-6.627, 5.438, 14.655], [-3.738, 6.4, 14.655], [-3.002, 4.191, 14.655], [-5.89, 3.228, 14.655], [-0.113, 5.154, 14.655], [2.775, 6.117, 14.655], [0.963, 6.74, 14.657], [-1.926, 5.777, 14.657], [0.0, 0.0, 14.657], [-4.814, 4.814, 14.657], [-2.407, 2.407, 14.657], [-1.444, 9.147, 14.657], [0.481, 3.37, 14.657], [-4.333, 8.184, 14.657], [-3.852, 1.926, 13.387], [-2.889, 8.666, 13.387], [-0.963, 2.889, 13.387], [1.926, 3.852, 13.387], [-4.814, 4.814, 12.698], [0.0, 0.0, 12.698], [-1.926, 5.777, 12.698], [0.963, 6.74, 12.698], [-2.775, 3.512, 11.424], [-1.812, 10.252, 11.424], [0.113, 4.475, 11.424], [-4.701, 9.289, 11.424], [-3.965, 7.08, 11.424], [0.85, 2.265, 11.424], [-1.076, 8.042, 11.424], [-2.039, 1.302, 11.424], [-3.852, 1.926, 11.424], [-2.889, 8.666, 11.424], [-0.963, 2.889, 11.424], [1.926, 3.852, 11.424], [-3.37, 5.296, 11.424], [-6.259, 4.333, 11.424], [-0.481, 6.259, 11.424], [2.407, 7.222, 11.424], [-4.814, 4.814, 10.175], [0.0, 0.0, 10.175], [-1.926, 5.777, 10.175], [0.963, 6.74, 10.175], [1.926, 3.852, 9.479], [-0.963, 2.889, 9.479], [-2.889, 8.666, 9.479], [-3.852, 1.926, 9.479], [-4.814, 4.814, 8.199], [0.0, 0.0, 8.199], [-1.926, 5.777, 8.199], [0.963, 6.74, 8.199], [-4.333, 8.184, 8.199], [0.481, 3.37, 8.199], [-1.444, 9.147, 8.199], [-2.407, 2.407, 8.199], [-3.738, 6.4, 8.114], [-6.627, 5.438, 8.114], [-0.85, 7.363, 8.114], [2.039, 8.326, 8.114], [2.775, 6.117, 8.114], [-0.113, 5.154, 8.114], [-5.89, 3.228, 8.114], [-3.002, 4.191, 8.114], [1.926, 3.852, 7.0], [-0.963, 2.889, 7.0], [-2.889, 8.666, 7.0], [-3.852, 1.926, 7.0]]}, "structure_after_dft": {"cell_A": [[3.851, 7.703, 0.0], [-7.703, 3.851, 0.0], [0.0, 0.0, 33.377]], "symbols": ["Bi", "Cl", "Bi", "O", "O", "Cl", "Bi", "Cl", "Bi", "O", "O", "Cl", "Bi", "Cl", "Bi", "O", "O", "Cl", "Bi", "Cl", "Bi", "O", "O", "Cl", "Bi", "Cl", "Bi", "O", "O", "Cl", "O", "O", "O", "O", "O", "O", "O", "O", "O", "O", "O", "O", "Ir", "Ir", "Ir", "Ir", "Ir", "Ir", "Ir", "Ir", "O", "O", "O", "O", "O", "O", "O", "O", "O", "O", "O", "O", "O", "O", "O", "O", "Ir", "Ir", "Ir", "Ir", "Ir", "Ir", "Ir", "Ir", "O", "O", "O", "O", "O", "O", "O", "O", "O", "O", "O", "O", "O", "O", "O", "O", "Ir", "Ir", "Ir", "Ir", "Ir", "Ir", "Ir", "Ir", "O", "O", "O", "O", "O", "O", "O", "O", "Ir", "Ir", "Ir", "Ir", "Ir", "Ir", "Ir", "Ir", "O", "O", "O", "O", "O", "O", "O", "O", "O", "O", "O", "O"], "positions_A": [[-3.346, 9.171, 24.793], [-1.465, 11.097, 26.22], [-1.422, 11.152, 22.242], [-3.402, 11.082, 23.5], [-1.45, 9.166, 23.458], [-3.174, 8.826, 20.434], [-3.394, 12.991, 24.854], [-1.433, 14.947, 26.207], [-1.492, 14.907, 22.337], [-3.376, 14.942, 23.656], [-1.481, 13.01, 23.62], [-3.37, 13.246, 21.087], [0.494, 5.339, 24.854], [2.401, 7.24, 26.227], [2.401, 7.24, 22.287], [0.503, 7.249, 23.503], [2.434, 5.349, 23.542], [0.467, 5.088, 21.097], [0.446, 9.161, 24.793], [2.383, 11.086, 26.207], [2.444, 11.127, 22.336], [0.425, 11.066, 23.576], [2.37, 9.13, 23.541], [0.278, 9.485, 20.437], [0.475, 13.016, 24.839], [2.417, 14.937, 26.22], [2.374, 14.882, 22.244], [0.525, 14.968, 23.577], [2.431, 13.022, 23.622], [0.474, 13.018, 21.321], [0.968, 6.816, 19.142], [-1.894, 5.801, 19.167], [-0.006, -0.069, 19.143], [-4.846, 4.79, 19.168], [-4.728, 9.296, 17.933], [0.113, 4.492, 17.975], [-1.809, 10.261, 17.942], [-2.764, 3.526, 17.989], [-2.013, 1.298, 17.932], [-1.08, 8.035, 17.943], [0.85, 2.25, 17.973], [-3.976, 7.067, 17.99], [1.922, 3.847, 17.899], [-0.959, 2.895, 17.899], [-2.903, 8.674, 17.959], [-3.838, 1.92, 17.959], [2.407, 7.223, 17.917], [-0.478, 6.269, 17.934], [-6.262, 4.325, 17.934], [-3.37, 5.297, 17.958], [0.963, 6.74, 16.663], [-1.926, 5.777, 16.663], [0.0, 0.0, 16.663], [-4.814, 4.814, 16.663], [-3.852, 1.926, 15.971], [-2.889, 8.666, 15.971], [-0.963, 2.889, 15.971], [1.926, 3.852, 15.971], [2.039, 8.326, 14.707], [-0.85, 7.363, 14.707], [-6.627, 5.438, 14.707], [-3.738, 6.4, 14.707], [-3.002, 4.191, 14.707], [-5.89, 3.228, 14.707], [-0.113, 5.154, 14.707], [2.775, 6.117, 14.707], [0.963, 6.74, 14.707], [-1.926, 5.777, 14.707], [0.0, 0.0, 14.707], [-4.814, 4.814, 14.707], [-2.407, 2.407, 14.707], [-1.444, 9.147, 14.707], [0.481, 3.37, 14.707], [-4.333, 8.184, 14.707], [-3.852, 1.926, 13.434], [-2.889, 8.666, 13.434], [-0.963, 2.889, 13.434], [1.926, 3.852, 13.434], [-4.814, 4.814, 12.734], [0.0, 0.0, 12.734], [-1.926, 5.777, 12.734], [0.963, 6.74, 12.734], [-2.775, 3.512, 11.456], [-1.812, 10.252, 11.456], [0.113, 4.475, 11.456], [-4.701, 9.289, 11.456], [-3.965, 7.08, 11.456], [0.85, 2.265, 11.456], [-1.076, 8.042, 11.456], [-2.039, 1.302, 11.456], [-3.852, 1.926, 11.458], [-2.889, 8.666, 11.458], [-0.963, 2.889, 11.458], [1.926, 3.852, 11.458], [-3.37, 5.296, 11.458], [-6.259, 4.333, 11.458], [-0.481, 6.259, 11.458], [2.407, 7.222, 11.458], [-4.814, 4.814, 10.187], [0.0, 0.0, 10.187], [-1.926, 5.777, 10.187], [0.963, 6.74, 10.187], [1.926, 3.852, 9.508], [-0.963, 2.889, 9.508], [-2.889, 8.666, 9.508], [-3.852, 1.926, 9.508], [-4.814, 4.814, 8.24], [0.0, 0.0, 8.24], [-1.926, 5.777, 8.24], [0.963, 6.74, 8.24], [-4.333, 8.184, 8.24], [0.481, 3.37, 8.24], [-1.444, 9.147, 8.24], [-2.407, 2.407, 8.24], [-3.738, 6.4, 8.173], [-6.627, 5.438, 8.173], [-0.85, 7.363, 8.173], [2.039, 8.326, 8.173], [2.775, 6.117, 8.173], [-0.113, 5.154, 8.173], [-5.89, 3.228, 8.173], [-3.002, 4.191, 8.173], [1.926, 3.852, 7.026], [-0.963, 2.889, 7.026], [-2.889, 8.666, 7.026], [-3.852, 1.926, 7.026]]}}], "notes_on_the_results": {"notes": ["in the first cell, the atoms of the sheet's lowest plane lie from 1.28 to 2.17 Å over the contact's top plane, and the barriers are means over places that differ by up to 0.06 eV", "in the second cell, the atoms of the sheet's lowest plane lie from 1.28 to 2.17 Å over the contact's top plane, and the barriers are means over places that differ by up to 0.06 eV", "a bond in the sheet has changed by over 10%, so the barriers only say where the free sheet's edges would lie"]}, "run_times": ["starting structure from the learned potential PET-MAD, 2 runs (102 to 126 atoms): 195 to 240 s each on 16 vCPUs (AMD EPYC).", "r²SCAN+rVV10 relaxation in our DFT code, 2 runs (102 to 126 atoms): 366 to 368 s each on 60 vCPUs (AMD EPYC, Intel Xeon).", "r²SCAN+rVV10 single point in our DFT code, 2 runs (102 to 126 atoms): 109 to 136 s each on 60 vCPUs (Intel Xeon).", "r²SCAN+rVV10 single points on the whole and its two parts in our DFT code, 2 runs (102 to 126 atoms): 87 to 124 s each on 60 vCPUs (AMD EPYC).", "HSE06 run on the free sheet of BiOCl for its spin–orbit shifts, without the coupling, started from r²SCAN, in our DFT code (6 atoms): 737 s on 16 vCPUs (Intel Xeon).", "HSE06 run on the free sheet of BiOCl for its spin–orbit shifts, with the coupling, started from r²SCAN, in our DFT code (6 atoms): 1,462 s on 16 vCPUs (Intel Xeon)."]}